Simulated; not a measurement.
{"formula": "Rh2ZnIn2", "space_group": "Immm", "property": "electric field gradients and quadrupole couplings", "method": {"name": "r²SCAN", "program": "dft", "known_error": "In our tests on 74 crystals, 83 quadrupole couplings of various elements lay typically 10% from the measured ones, and within 25% four times in five, though small ones can be far off."}, "notes": ["The gradients are for atoms at rest. Vzz is the tensor's principal value of largest size. A coupling is the size of eQVzz/h, for the isotope's tabulated quadrupole moment Q (Stone, IAEA, INDC(NDS)-0833, 2021).", "Spin–orbit coupling is left out, which can move the gradients at and beside In. In our tests it moved some heavy elements' by next to nothing, and Bi's in Bi₂Se₃ by over half."], "caution": "Some of these results are doubtful; see the notes after them.", "values": {"sites": {"Rh": {"Vzz_1e21_V_per_m2": -9.11, "asymmetry": 0.08}, "Zn": {"Vzz_1e21_V_per_m2": 10.5, "asymmetry": 0.76, "isotope": "67Zn", "quadrupole_coupling_size_MHz": 30.8, "highest_NQR_line_MHz": 8.48}, "In": {"Vzz_1e21_V_per_m2": -8.98, "asymmetry": 0.46, "Vzz_axis": "along c (towards a neighbouring In)", "isotope": "115In", "quadrupole_coupling_size_MHz": 168, "highest_NQR_line_MHz": 27.4}}}, "structure": {"cell": {"a": 3.907, "b": 5.803, "c": 7.605}, "sites": [["Rh", "4g", 0, 0.2657, 0], ["Zn", "2b", 0, 0.5, 0.5], ["In", "4i", 0, 0, 0.2995]], "relaxed_in": "r²SCAN", "starting_structure": "a calculated one from the Alexandria database"}, "ground_state": {"method": "r²SCAN", "program": "dft", "energy_above_hull_meV_per_atom": 47, "magnetic_order": "none"}, "notes_on_the_results": {"notes": ["By Löwdin's projections, In's p orbital along the axis of Vzz holds 0.81 electrons, and the two across it 0.68 each on average. These counts move charge from anions to cations, so they compare only between sites with like neighbours, and to about 0.03 electron. In our tests an imbalance of under 0.2 electron followed the gradient poorly.", "At Rh and Zn, a coarser mesh of k-points may change the gradient by up to a quarter, or by 0.04 × 10²¹ V/m² where it is small."]}, "run_times": {"this_property": ["r²SCAN single point with electric field gradients (5 atoms, 4,608 k-points): 14 s on 16 vCPUs (AMD EPYC).", "r²SCAN single point with electric field gradients (5 atoms, 2,304 k-points): 23 s on 4 vCPUs (AMD EPYC).", "r²SCAN single point (5 atoms, 1,215 k-points): 21 s on 4 vCPUs (AMD EPYC).", "Together these used 6.7 vCPU-minutes."]}}